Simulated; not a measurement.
{"formula": "Sc3RhN", "space_group": "Cmcm", "property": "Bader charges", "method": {"name": "r²SCAN, with Bader's analysis of the density", "program": "our DFT code", "known_error": "In our tests on over 100 crystals, our DFT code's and VASP's mean charges of an element differed by 0.01 e in the median, and by about 0.3 e at most, in perchlorates, where our DFT code's match a calculation with all the electrons."}, "notes": ["Sites are numbered by element in the order of the structure's list, and are given only where an element's atoms differ by 0.05 e or more.", "A Bader charge is not an oxidation state: in a salt it's usually smaller, and in an alloy it also counts how the atoms share the space.", "Our own script averages the atoms' charges, and gives any maximum of the density on a bond between two like atoms of a non-metal or metalloid to those atoms.", "Electrons between the atoms, as in an electride, count as an atom's unless the density has a maximum there."], "values": {"mean_charges_e": {"Sc": 1.45, "Rh": -2.36, "N": -2.0}, "charges_of_unlike_sites_e": {"Sc1": 1.31, "Sc2": 1.52}, "mean_basin_volumes_Å3": {"Sc": 11.7, "Rh": 30.8, "N": 14.6}}, "structure": {"cell": {"a": 3.253, "b": 11.691, "c": 8.482}, "sites": [["Sc", "4c", 0, 0.0539, 0.25], ["Sc", "8f", 0, 0.3725, 0.0531], ["Rh", "4c", 0, 0.7403, 0.25], ["N", "4a", 0, 0, 0]], "relaxed_in": "r²SCAN", "starting_structure": "a calculated one from the Alexandria database"}, "ground_state": {"method": "r²SCAN", "program": "our DFT code", "energy_above_hull_meV_per_atom": 99, "magnetic_order": "none"}, "run_times": {"this_property": ["Our DFT code, r²SCAN single point with Bader charges (10 atoms, 600 k-points): 32 s on 4 vCPUs (AMD EPYC)."]}}